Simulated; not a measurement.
{"formula": "Mo2SeS3", "space_group": "P-6m2", "property": "Seebeck coefficient against doping and temperature", "of": {"carriers": "holes"}, "method": {"name": "Boltzmann equation at a constant relaxation time, on HSE06's bands with spin–orbit coupling, as our own script fitted them to its levels and r²SCAN's", "program": "The DFT code and BoltzTraP2 26.3.1", "known_error": "In our tests on 16 doped crystals with gaps under 1 eV in r²SCAN, it missed 66 measured coefficients by 20 μV/K in the median, and nine in ten by under 70."}, "notes": ["BoltzTraP2 interpolated the bands from 46 k-points that symmetry leaves distinct, and misses further points near the edges by about 15 meV.", "Each mass is that of one parabolic band with as many holes and the same conductivity or Seebeck coefficient. Those are of the holes alone, and count the undoped crystal's own among them.", "While one sign of carrier conducts, the coefficient depends on how the relaxation time changes with energy, and not on its length. The second set of values has scattering in proportion to the density of states, which in doped crystals missed measurements by more, nearly always falling short, and sometimes had the wrong sign.", "Doping only moves the Fermi level in the static crystal's bands, which is crude at 10²¹ per cm³. Phonon drag and polarons are left out, and whether the crystal can be so doped or so heated isn't calculated."], "caution": "Some of these results are doubtful; see the notes after them.", "values": {"seebeck_coefficient_microvolt_per_K": null}, "structure": {"cell": {"a": 3.204, "c": 25.206}, "sites": [["Mo", "1a", 0, 0, 0], ["Mo", "1b", 0, 0, 0.5], ["Mo", "2h", "1/3", "2/3", 0.2456], ["Se", "2h", "1/3", "2/3", 0.4328], ["S", "2g", 0, 0, 0.1843], ["S", "2g", 0, 0, 0.307], ["S", "2h", "1/3", "2/3", 0.0613]], "relaxed_in": "r²SCAN+rVV10", "starting_structure": "a calculated one from the Alexandria database"}, "ground_state": {"method": "r²SCAN+rVV10", "program": "dft", "energy_above_hull_meV_per_atom": 9, "magnetic_order": "none"}, "notes_on_the_results": {"notes": ["The interpolation misses further points near the edges by about 15 meV, which is more than our check allows. So the figures are only a guide, and aren't counted as this crystal's values.", "The bands are r²SCAN's, corrected by a fit to HSE06's own levels at 35 k-points. Near the edges the fit misses a point that is left out of it by about 4 meV, on average.", "The bands have a gap of 1.11 eV, against a gap of 0.86 eV in r²SCAN with spin–orbit coupling.", "Within 0.3 eV of their top, the valence bands have maxima at K (2 valleys, with one spin), at Γ (one valley, 0.09 eV lower), at A (one valley, 0.18 eV lower) and at K (2 valleys, with one spin, 0.24 eV lower). Valleys with a barrier of under 15 meV between them count as one. Where the coupling parts the spins, a valley that is named for a point may lie beside it.", "In so long a cell, one of the valleys that are listed at Γ and A may be only another's fold along c.", "The undoped crystal's own electrons and holes change the coefficient by 10 μV/K or more up to 10¹⁸ per cm³ at 900 K, and the second set's often at heavier doping and lower temperature too. Those values hang on the gap, and on giving electrons and holes the same relaxation time.", "The undoped values hang on the gap, and the coefficient above all on the assumption that electrons and holes have the same relaxation time. At 600 and 900 K the two sets disagree even in its sign, so the bands alone don't settle it. At 600 K they hold only for a perfect crystal, since a real one's defects can outnumber so few carriers. At 600 K the coefficient can be tens of μV/K off, since the sums count no state over 18 kT from the Fermi level. At 300 K the gap is too wide for the sums to give them.", "The values without an axis are for grains of all orientations side by side. It can conduct under 5% as well along c as it does at best, so the coefficient there is of little use, and a few carriers of the other sign can set it.", "The highest power factor is sought among the dopings of 10¹⁷ to 10²¹ per cm³ that give the coefficient the carriers' own sign, and leave the Fermi level within 0.5 eV of the gap. At 300 and 600 K its coefficient is under 100 μV/K in size, so the carriers' own conduction of heat would leave a poor thermoelectric.", "The remaining notes are on the crystal's structure and ground state.", "The crystal's relaxation began in space group P3m1 with 12 atoms in the primitive cell, and ended within 0.03 Å of the higher symmetry of space group P-6m2.", "At its size, the gap in r²SCAN+rVV10 is typically 20 to 40% too narrow, by our tests, and can be under half the real one."]}, "run_times": {"this_property": ["r²SCAN single point, 2 runs (12 atoms): 6 s (49 k-points) and 17 s (288 k-points) on 4 vCPUs (AMD EPYC).", "r²SCAN single point with band energies (12 atoms, 200 k-points, bands at 91 k-points): 9 s on 16 vCPUs (AMD EPYC).", "r²SCAN single point with band energies (12 atoms, 200 k-points, bands at 13 k-points): 15 s on 4 vCPUs (AMD EPYC).", "r²SCAN+SOC single point with band energies, 5 runs (12 atoms, 162 k-points): from 16 s (bands at 4 k-points) to 38 s (bands at 50 k-points) on 16 vCPUs, summing to 1.8 min.", "Gaussian-process model of a hybrid's correction to the bands, 3 runs: 1 to 2 s each on 4 vCPUs (Intel Xeon), summing to 4 s.", "HSE06+SOC single point with band energies, 2 runs (12 atoms, 25 k-points, light settings): 3.3 min (bands at 12 k-points) and 3.7 min (bands at 18 k-points) on 16 vCPUs (AMD EPYC).", "BoltzTraP2, band interpolation and Boltzmann transport (12 atoms, 22 bands, 46 irreducible k-points): 6 s on 4 vCPUs (Intel Xeon).", "BoltzTraP2, band interpolation and search for valleys (12 atoms, 22 bands, 46 irreducible k-points): 3 s on 4 vCPUs (Intel Xeon).", "Together these used 2.4 vCPU-hours."]}}